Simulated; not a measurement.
{"formula": "NaBa4Sb3O12", "space_group": "Im-3m", "property": "the electronic and static permittivities, Born charges and optical vibrations at Γ", "method": {"name": "the dielectric response, starting from the crystal as relaxed in r²SCANh", "program": "our DFT code", "run_in": "r²SCANh", "as_run": ["Our DFT code calculated the response to a field and the vibrations at Γ by perturbation theory in r²SCANh, for the relaxed crystal. The force constants come from a coarser k-mesh than usual, and are corrected by the change that r²SCAN shows between the two."], "by_quantity": ["birefringence: r²SCANh, of the electrons alone, at long wavelengths; in size", "refractive index: r²SCANh, of the electrons alone, at long wavelengths"], "in_general": "Perturbation theory gives the electronic permittivity and, except in most magnets, the Born charges. Where it can't take the ground state's functional, another stands in. Harmonic vibrations give the ions' part. Against measurements, r²SCAN's electronic permittivity was typically 5% off (HSE06's 2%), at worst 31% high or 66% low, and the top frequency 3%. Across 120 crystals, r²SCAN's static permittivity was typically 4% off below 20, and 21% above. Our DFT code gives the electrons' response and force constants. A repeat uses VASP. Our own scripts take slopes where runs give only forces or Berry phases, impose symmetry and sum rules, find the modes, and apply Gonze and Lee's formulas."}, "notes": ["Our DFT code calculated the response to a field and the vibrations at Γ by perturbation theory in r²SCANh, for the relaxed crystal. The force constants come from a coarser k-mesh than usual, and are corrected by the change that r²SCAN shows between the two."], "values": {"electronic_permittivity": 3.81, "static_permittivity": 22.3, "refractive_index": 1.951, "birefringence": 0, "lowest_optical_vibration_at_Γ_in_cm⁻¹": 64, "highest_vibration_at_Γ_without_the_longitudinal_shift_in_cm⁻¹": 769, "highest_vibration_at_Γ_with_the_longitudinal_shift_in_cm⁻¹": 793}, "structure": {"cell": {"a": 8.273}, "sites": [["Na", "2a", 0, 0, 0], ["Ba", "8c", 0.25, 0.25, 0.25], ["Sb", "6b", 0, 0.5, 0.5], ["O", "12d", 0.25, 0, 0.5], ["O", "12e", 0.2727, 0, 0]], "relaxed_in": "r²SCANh", "starting_structure": "a measured one from the Crystallography Open Database"}, "notes_on_the_results": {"notes": ["Electronic permittivity ε∞, with the ions held: 3.81. Well below the gap and above the vibrations, the mean gives a refractive index of 1.951.", "Born charges in e, as means over directions: Na +1.21, Ba +2.73 (principal values +2.34, +2.93 and +2.93), Sb +4.87 (principal values +3.43, +5.59 and +5.59), O1 −2.46 (principal values −3.89, −1.74 and −1.74), O2 −2.00.", "Static permittivity, with the ions free and the cell held: 22.3. Of the 18.5 that the ions add to the mean, 7.82 comes from the vibration at 215 cm⁻¹ (kinetic energy 78% O and 22% Sb), 3.79 from that at 133 cm⁻¹ (56% Ba, 29% Sb and 15% O) and 2.31 from that at 96 cm⁻¹ (87% Ba). The polar vibrations' mean frequency, weighted by what each adds and taken over inverse squares, is 158 cm⁻¹.", "Optical vibrations at Γ, without the longitudinal shift, run from 64 to 769 cm⁻¹, and number 57. The lowest one's kinetic energy is 100% Ba, and the highest one's 84% O and 16% Sb. With the field that a long polar wave brings, the highest frequency in any direction is 793 cm⁻¹."]}, "run_times": {"this_calculation": ["Our DFT code, r²SCANh DFPT Γ-point phonons with their ground state (20 atoms, 3×3×3 k-mesh): 8.3 min on 32 vCPUs (AMD EPYC).", "Our DFT code, r²SCAN DFPT Γ-point phonons with their ground state, 2 runs (20 atoms): 3.5 min (3×3×3 k-mesh) and 3.8 min (4×4×4 k-mesh) on 16 vCPUs.", "Our DFT code, r²SCANh single point (20 atoms, 3×3×3 k-mesh): 19 s on 16 vCPUs (AMD EPYC).", "Our DFT code, r²SCANh DFPT permittivity and Born charges with their ground state (20 atoms, 3×3×3 k-mesh): 2.0 min on 32 vCPUs (AMD EPYC).", "Together these used 7.5 vCPU-hours."]}}